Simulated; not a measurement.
{"formula": "In7GaO12", "space_group": "C2/c", "property": "point defect", "of": {"defect": "Fe on Ga's site"}, "method": {"name": "r²SCAN supercell at one k-point, searched from several starting structures in PBEsol, corrected for its size, and set against HSE06's band edges", "program": "VASP 6.6.1, with our DFT code for the band edges and the permittivity, and pydefect 0.10.1 for the correction", "known_error": "Twenty-nine levels of Ti to Cu, nearly all in tetrahedral semiconductors, were 0.2 eV from measured ones on average, but both in gaps of over 3.5 eV were 0.8 too high; formation energies were 0.5 eV off for Schottky and Frenkel pairs, nearly all in halides, and a like calculation of neutral oxygen vacancies was 0.8 eV off."}, "notes": ["Charges from +3 to −3 were calculated, in a supercell of 80 atoms whose images lie 10.0 Å apart. There, at one mean-value k-point, away from Γ, VASP relaxed 32 defect structures with PBEsol, and then, with r²SCAN, the best at each charge that the defect held. A relaxation stops, often at its first step in the second functional, once it is predicted to gain under 4 meV more in the first or 8 meV in the second, and that gain is counted. One that runs out of steps may have up to 50 meV left. The size correction (after Kumagai and Oba) uses a static permittivity of 10.8 to 11.0 by axis.", "Only the nearest neighbours are listed, so longer bonds may be left out.", "The remaining notes are on the crystal's structure and ground state.", "The gap of an oxide of Zn, Cd, In or tetravalent Sn in r²SCAN is often half the real one."], "caution": "Some of these results are doubtful; see the notes after them.", "values": {"stable_charges": null, "transition_levels": null, "formation_energy_with_fermi_level_at_valence_band_top_eV": null, "formation_energy_with_fermi_level_in_mid_gap_eV": null}, "structure": {"cell": {"a": 14.171, "b": 10.045, "c": 10.043, "beta": 134.84}, "sites": [["In", "4a", 0, 0, 0], ["In", "4e", 0, 0.2204, 0.25], ["In", "4e", 0, 0.7093, 0.25], ["In", "8f", 0.2148, 0.2512, 0.7178], ["In", "8f", 0.2446, 0.4973, 0.5299], ["Ga", "4b", 0, 0.5, 0], ["O", "8f", 0.0841, 0.3729, 0.4545], ["O", "8f", 0.098, 0.1341, 0.7419], ["O", "8f", 0.1269, 0.3665, 0.0392], ["O", "8f", 0.1336, 0.4155, 0.7617], ["O", "8f", 0.1346, 0.1396, 0.2293], ["O", "8f", 0.1398, 0.0983, 0.5065]], "relaxed_in": "r²SCAN", "starting_structure": "an ordered model of a disordered alloy, made by putting other elements into a structure from the Materials Project or the Crystallography Open Database and relaxing it with the learned potential PET-OMat"}, "ground_state": {"method": "r²SCAN", "program": "our DFT code", "energy_above_hull_meV_per_atom": 19, "magnetic_order": "none"}, "notes_on_the_results": {"notes": ["The band edges are HSE06's, by our DFT code, 2.7 eV apart. Aligned by the mean electrostatic potential, HSE06's valence-band top lies 0.73 eV below r²SCAN's, and its conduction-band bottom 0.22 eV above r²SCAN's, whose gap is 1.71 eV with the supercell's settings. Unless it is said below, a deep level stays put while those edges move, so its depth changes by that edge's shift.", "The defect's levels aren't settled, since at a charge of −1 a run didn't finish or didn't settle.", "The study goes on without counting those runs of the defect, so none of the numbers below is settled. That leaves no calculated state at a charge of −1, though one there may be stable. It may lie far lower, so any formation energy below may be far too high, and any charge beyond those that were calculated is a guess. As the Fermi level rises through the gap, the defect's charge goes from +2 to +1, then 0. (+2/+1) lies 0.93 eV above the valence-band top and 1.73 eV below the conduction-band bottom. (+1/0) lies 1.31 eV above the valence-band top and 1.35 eV below the conduction-band bottom.", "At a charge of 0, with five unpaired electrons and 86% of the atoms' spin on one Fe, it has 6 O at 2.01 to 2.07 Å, where Ga had 6 O at 2.01 to 2.05 Å. At a charge of +1, with four unpaired electrons and 89% of the atoms' spin on one Fe, it has 6 O at 1.86 to 2.07 Å, where Ga had 6 O at 2.01 to 2.05 Å. At a charge of +2, with three unpaired electrons and 90% of the atoms' spin on one Fe, it has 6 O at 1.88 to 1.92 Å, where Ga had 6 O at 2.01 to 2.05 Å.", "Formation energy, not settled: 0.24 eV with the Fermi level in mid-gap (−2.00 eV at the valence-band top and 0.24 eV at the conduction-band bottom), under the conditions of growth that favour the defect most, with chemical potentials, counted from the elements at 0 K, of −0.65 eV for Fe and −1.66 eV for Ga, in equilibrium with solid In₂O₃ from the Materials Project and solid Fe₂O₃ from the Materials Project. Where the energy is below zero, the defect would form until it had moved the Fermi level. These energies put the crystal 19 meV per atom above its competing phases of other formulas, which is within the functional's error, so it is taken as level with them, which narrows the chemical potentials' range or fixes them.", "At a charge of +1 the defect can capture an electron from the conduction-band bottom, which frees 1.35 eV. Its luminescence isn't settled, since its levels aren't, so these numbers are only for information. The atoms then move, by 1.6 amu^½ Å in mass-weighted distance, and give 0.92 eV to phonons, so the emission peaks at 0.42 eV. Of that relaxation, 0.26 eV is the correction for the cell's size, mostly for the ions' polarisation beyond it. The motion and its forces are only those within the cell. By the forces that set off that motion, the phonons' mean energy is 69 meV, and so the Huang–Rhys factor is 13. That makes the band 0.59 eV wide at half its height in the cold, and 0.64 eV at 300 K. The two states' parabolas cross 0.05 eV up, which is the classical barrier to capture without light. Any error in HSE06's gap passes into these energies.", "At a charge of −1 at least one starting structure didn't settle, or rearranged the whole cell, and is left out. Where Fe has a partly filled d or f shell, its levels are less sure, since r²SCAN misplaces such a shell."]}, "run_times": {"this_property": ["Our DFT code, r²SCAN single point (40 atoms, 24 k-points): 13 s on 4 vCPUs (AMD EPYC).", "Our DFT code, HSE06 single point with band energies (40 atoms, 3×3×3 k-mesh, bands at 3 k-points): 5.2 min on 32 vCPUs (AMD EPYC).", "Our DFT code, r²SCAN single point with band energies (40 atoms, 32 k-points, bands at 4 k-points): 14 s on 16 vCPUs (AMD EPYC).", "Our DFT code, r²SCAN DFPT Γ-point phonons, permittivity and Born charges with their ground state (40 atoms, 3×3×3 k-mesh, further k-points of its own for the field's response): 6.8 min on 16 vCPUs (AMD EPYC).", "pydefect, finite-size charge corrections, 33 runs: 2 to 4 s each on 4 vCPUs (AMD EPYC), summing to 76 s.", "Its runs, timed or not, include those on the perfect crystal, and any on an element, but not those behind its hull of competing phases."]}}